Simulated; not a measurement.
{"formula": "NaBiS2", "space_group": "R-3m", "property": "refractive index and optical absorption", "method": {"name": "r²SCAN by independent particles, moved to HSE06's gap, without excitons, local fields, phonons or spin–orbit coupling", "program": "dft", "known_error": "In our tests on 54 crystals with direct gaps over 1.2 eV, it missed the refractive index measured below the gap by 3% on average, while Abbe numbers were about a quarter too high, and absorption near the edge was often only half the measured."}, "notes": ["If p, d or f levels of Bi form a band edge, spin–orbit coupling mixes them, which can brighten a weak or forbidden transition, though not one that parity forbids, and can shrink the spread between polarisations.", "The onsets share the error of HSE06's gap. In our tests on 56 compounds of Tl, Pb or Bi, HSE06 without spin–orbit coupling missed the measured gap by 0.5 eV on average, and was usually too wide.", "Coordinates of k are in the reciprocal axes of the conventional cell.", "The remaining notes are on the crystal's structure and ground state.", "Without spin–orbit coupling, the gap in r²SCAN of a compound of Pb, Bi or Po can be far wider than the real one, as it is in PbTe and Bi₂Te₃.", "With spin–orbit coupling a gap in r²SCAN is usually too narrow, so it needn't be nearer the real one than the gap without."], "caution": "Some of these results are doubtful; see the notes after them.", "structure": {"cell": {"a": 4.044, "c": 20.246}, "sites": [["Na", "3a", 0, 0, 0], ["Bi", "3b", 0, 0, 0.5], ["S", "6c", 0, 0, 0.2464]], "relaxed_in": "r²SCAN", "starting_structure": "a calculated one from the Materials Project"}, "values": {"refractive_index_at_long_wavelengths": 2.87, "electronic_permittivity": 8.22, "refractive_index_at_589_nm": 3.22, "refractive_index_at_589_nm_by_polarisation": {"across c": 3.32, "along c": 3.0}, "birefringence_at_long_wavelengths": 0.225, "birefringence_at_589_nm": 0.326, "abbe_number": null, "onset_of_direct_absorption_at_1_per_μm_eV": 2.56, "onset_above_band_gap_eV": 0.44, "onset_of_direct_absorption_at_10_per_μm_eV": 2.97, "direct_absorption_at_589_nm_per_μm": 0, "efficiency_of_an_ideal_solar_cell_0.5_μm_thick_by_direct_absorption_percent": 11.0}, "ground_state": {"method": "r²SCAN", "program": "dft", "energy_above_hull_meV_per_atom": 0, "magnetic_order": "none"}, "notes_on_the_results": {"notes": ["Every transition is moved up by 0.30 eV, which makes the least direct gap 2.25 eV, as in HSE06. The band gap in HSE06 is 2.12 eV, and without phonons nothing is absorbed between the two.", "The transition across r²SCAN's least direct gap, at the zone-boundary point k = (0, 0, 1.5), is weak: its Kane energy 2|p|²/m is 0.52 eV, as a mean over polarisations (0.00 across c and 1.5 along c). The first transition at that point whose mean Kane energy is 1 eV or more lies 0.70 eV higher.", "Direct absorption that is under 1 per μm, but can still matter in a thick piece, begins at the least direct gap of 2.25 eV.", "Some polarisation reaches 1 per μm at 2.31 eV, and at 2.72 eV all of them do, a spread of 0.41 eV. By axis, it is first reached at 2.72 eV across c and 2.31 eV along c.", "Up to 9 eV, the mean ε₂, smoothed by 0.1 eV, has peaks of 21 at 4.4 eV and 15 at 5.3 eV.", "The mean index rises by 0.3660 from 656 to 486 nm, for an Abbe number of 6.1, which doesn't count, since the crystal absorbs at or near those wavelengths.", "Sunlight (AM1.5G) offers 12.2 mA/cm² above the band gap of 2.12 eV, of which a film 500 nm thick on a mirror, with no reflection at its front, absorbs 6.7 by direct transitions. With only the radiative loss of a perfect absorber with that gap, a film's efficiency would be 11.0%.", "Spin–orbit coupling, which is left out, narrows the least direct gap by 0.64 eV, and may move the onsets by as much. The absorption at 589 nm could then be much stronger. A solar cell's efficiency could be far from this one.", "The remaining notes are on the crystal's structure and ground state.", "Learned potentials relaxed some other structures of this formula and put them higher, and DFT didn't calculate them, so one may still be lower."]}, "run_times": {"this_property": ["HSE06 single point with band energies (4 atoms, 108 k-points, bands at 3 k-points): 7 s on 16 vCPUs (AMD EPYC).", "r²SCAN single point with independent-particle optics (4 atoms, 196 k-points, 37 bands, k·p interpolation between the k-points): 17 s on 4 vCPUs (AMD EPYC).", "r²SCAN single point with independent-particle optics (4 atoms, 196 k-points, 1 k-point for the optics, 8 empty bands): 6 s on 4 vCPUs (AMD EPYC).", "Together these used 3.4 vCPU-minutes."]}}